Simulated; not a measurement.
{"formula": "MgZnTe2", "space_group": "P-4m2", "property": "lattice thermal conductivity", "of": {"temperature_K": 300}, "method": {"name": "the phonons' Boltzmann equation with three-phonon, four-phonon and isotope scattering, and wave-like tunnelling between branches, on forces from r²SCAN+rVV10", "program": "The DFT code, phono3py 4.13 and FourPhonon 1.3, with our own scripts for the force constants", "known_error": "In our test of r²SCAN near 300 K on 44 crystals that are bonded in three dimensions, it lay typically 13% above single crystals' measured values and 50% above polycrystals', and one in ten was off by a factor of 2."}, "notes": ["Mg and Zn are ordered here on sites with like surroundings, over which a real sample may mix them at random. The conductivity is the ordered model's. Scattering by disorder is left out, so the disordered alloy's may be several times lower, above all where it mixes unlike masses.", "The conductivity is a mean over directions, for the perfect lattice as it is at 0 K, whether or not that survives to this temperature.", "The force constants were fitted to the forces in 128 randomly displaced supercells, with Born charges found by perturbation theory with r²SCAN.", "The strongest bonds set the cubic forces' share, which says little of a loosely held atom.", "The carriers' medians are weighted by the heat that each mode carries, and that of the free path needn't be the product of the other two. These medians follow whichever modes still carry the heat, so more scattering can raise them.", "Branches are counted from the lowest at each wavevector.", "The phonons' mesh has 3,757 wavevectors, and a listed mode's share of the heat is that of all its equivalent wavevectors together. The modes nearest Γ also stand for the longer waves that the mesh misses, so their shares, and those of the lowest frequencies, depend on the mesh. The four-phonon rates are sampled at random, so the lifetime and share of a mode that is scattered mostly that way can be far off.", "The grains' walls are taken to scatter every phonon. The values by axis within one grain have the bulk crystal's tunnelling.", "Wavevectors q are in the reciprocal axes of the conventional cell.", "The values leave out spin–orbit coupling.", "The remaining notes are on the crystal's structure and ground state.", "The gap in r²SCAN+rVV10 is typically 20 to 30% too narrow, by our tests.", "With spin–orbit coupling a gap in r²SCAN+rVV10 is usually too narrow, so it needn't be nearer the real one than the gap without."], "caution": "Some of these results are doubtful; see the notes after them.", "structure": {"cell": {"a": 4.409, "c": 6.319}, "sites": [["Mg", "1a", 0, 0, 0], ["Zn", "1c", 0.5, 0.5, 0.5], ["Te", "2g", 0, 0.5, 0.2651]], "relaxed_in": "r²SCAN+rVV10", "starting_structure": "a calculated one, made by putting other elements into a structure from the Materials Project or the Crystallography Open Database and relaxing it with the learned potential PET-OMat"}, "values": {"conductivity_W_per_m_K": 12, "conductivity_by_axis_W_per_m_K": {"a": 12, "b": 12, "c": 11}, "isotopically_pure_conductivity_W_per_m_K": 12, "conductivity_in_100_nm_grains_W_per_m_K": 4.9, "conductivity_by_axis_within_one_100_nm_grain_W_per_m_K": {"a": 5.3, "b": 5.3, "c": 4.2}, "frequency_below_which_heat_is_carried_in_100_nm_grains_cm-1": {"50%": 49, "90%": 92}, "percent_of_heat_by_the_lowest_three_branches_in_100_nm_grains": 66, "lattice_thermal_diffusivity_mm2_per_s": 9.2, "isochoric_heat_capacity_MJ_per_m3_K": 1.28, "heat_carriers": {"median_free_path_nm": 220, "median_speed_km_per_s": 1.9, "median_lifetime_ps": 110, "percent_of_heat_capacity_that_carries_half_the_heat": 1.2}, "frequency_below_which_heat_is_carried_cm-1": {"50%": 31, "90%": 72}, "percent_of_heat_by_frequency_cm-1": {"0 to 10": 4, "10 to 20": 17, "20 to 30": 27, "30 to 40": 18, "40 to 50": 10, "50 to 60": 7, "60 to 70": 6, "70 to 80": 5, "80 to 90": 2, "over 90": 5}, "percent_of_heat_by_branch": {"1": 27, "2": 31, "3": 24, "4": 8, "5": 8, "6": 1, "7 to 12": 1}, "modes_that_carry_the_most_heat": [{"branch": 3, "at": "q = (1/17, 0, 1/13)", "equivalent_wavevectors": 8, "frequency_cm-1": 25, "speed_km_per_s": 4.0, "lifetime_ps": 280, "percent_of_heat": 4.4}, {"branch": 3, "at": "q = (1/17, 0, 0)", "equivalent_wavevectors": 4, "frequency_cm-1": 18, "speed_km_per_s": 3.9, "lifetime_ps": 370, "percent_of_heat": 3.4}, {"branch": 3, "at": "q = (1/17, 1/17, 1/13)", "equivalent_wavevectors": 8, "frequency_cm-1": 28, "speed_km_per_s": 3.6, "lifetime_ps": 200, "percent_of_heat": 2.2}, {"branch": 2, "at": "q = (2/17, 1/17, 2/13)", "equivalent_wavevectors": 16, "frequency_cm-1": 26, "speed_km_per_s": 2.3, "lifetime_ps": 230, "percent_of_heat": 1.7}, {"branch": 2, "at": "q = (2/17, 1/17, 1/13)", "equivalent_wavevectors": 16, "frequency_cm-1": 21, "speed_km_per_s": 2.4, "lifetime_ps": 200, "percent_of_heat": 1.7}, {"branch": 3, "at": "q = (1/17, 1/17, 0)", "equivalent_wavevectors": 4, "frequency_cm-1": 23, "speed_km_per_s": 3.5, "lifetime_ps": 250, "percent_of_heat": 1.6}, {"branch": 2, "at": "q = (1/17, 0, 0)", "equivalent_wavevectors": 4, "frequency_cm-1": 10, "speed_km_per_s": 2.2, "lifetime_ps": 470, "percent_of_heat": 1.4}, {"branch": 2, "at": "q = (1/17, 0, 1/13)", "equivalent_wavevectors": 8, "frequency_cm-1": 11, "speed_km_per_s": 1.8, "lifetime_ps": 410, "percent_of_heat": 1.4}], "heat_capacity_weighted_anharmonic_linewidth_percent_of_frequency": 0.93, "cubic_forces_at_classical_thermal_displacements_percent_of_harmonic": 22, "four_phonon_percent_of_heat_carrying_phonons_scattering": 21, "tunnelling_percent_of_conductivity": 0}, "ground_state": {"method": "r²SCAN+rVV10", "program": "dft", "energy_above_hull_meV_per_atom": 21, "magnetic_order": "none"}, "notes_on_the_results": {"notes": ["The conductivity would be 30% higher without four-phonon scattering, and 1% lower in the relaxation-time approximation.", "Our own correction for the longest sound waves, which phono3py's mesh samples poorly, gives 9% of the conductivity.", "By the fitted force constants, the lowest optical mode at Γ is 55 cm⁻¹, moving the atoms mostly perpendicular to c, with 69% of its kinetic energy on Te, 21% on Zn and 10% on Mg; and the lowest mode of the waves that double the cell, at R, is 37 cm⁻¹, moving the atoms mostly perpendicular to c, with 63% of its kinetic energy on Te and 37% on Zn. Under 40 cm⁻¹ the fit can be off by tens of cm⁻¹, and can hide a weak instability.", "A separate calculation of its harmonic spectrum, by frozen waves, found no imaginary mode at its own wavevectors.", "The remaining notes are on the crystal's structure and ground state.", "Another structure of this formula, one from Alexandria in space group I-42d, lies 6 meV per atom below the crystal."]}, "run_times": {"this_property": ["Drawing of randomly displaced supercells: 1 s on 4 vCPUs (Intel Xeon).", "r²SCAN+rVV10 single point, 82 runs: from 7 s (32 atoms, 6 k-points) to 31 s (32 atoms, 3×3×3 k-mesh) on 16 vCPUs (AMD EPYC), summing to 17 min.", "r²SCAN+rVV10 single point, 50 runs: from 11 s (16 atoms, 2×2×2 k-mesh) to 30 s (24 atoms, 9 k-points) on 4 vCPUs (AMD EPYC), summing to 19 min.", "r²SCAN DFPT permittivity and Born charges with their ground state (4 atoms, 108 k-points, 500-point k-mesh for the density and further k-points of its own for the field's response): 49 s on 4 vCPUs (Intel Xeon 6975P-C).", "phono3py and FourPhonon, phonon Boltzmann transport with three-phonon scattering and randomly sampled four-phonon processes, after a fit of force constants to given forces (4 atoms, 3,757 three-phonon q-points): 2.6 min on 16 vCPUs (AMD EPYC).", "Together these used 6.4 vCPU-hours."]}}